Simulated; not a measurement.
{"material": "amorphous SiO₂/largely crystalline HfO₂ with an oxide layer of 75% Ti and 25% Tb", "family": "dipole layers between amorphous silica and largely crystalline hafnia", "design": {"dopant": "Tb", "codopant": "Ti", "share": 75}, "added_cations_1e14_per_cm2": {"Tb": 1.81, "Ti": 5.44}, "method": "Learned potentials made this structure. NEP89 quenched the two films, and PET-MAD relaxed them, and then, with every mass set to 25 u, melted the middle of the stack at 5000 K, held it at 3200 K for 4.5 ps, cooled it to 1400 K in 9 ps and then to 100 K, and relaxed it. r²SCAN in our DFT code at 500 eV (PAW, Γ point, dipole correction) then relaxed it for up to 12 steps, towards 0.12 eV/Å. Atoms tagged 0 stayed where the potentials put them, and those tagged 2 moved as one body. The undoped stacks' and crystalline oxides' values were calculated beforehand in our DFT code, with the same PAW files. A threshold shift is the vacuum step of a blank, which is the same stack with a layer of HfO₂, less this stack's. The learned potential is poor for open 4f shells, so it melted Y in place of Tb, and only the DFT relaxation tells the two apart. There Tb is trivalent, with its 4f electrons held in the core, so their levels are left out of the gap.", "check_against_measurements": {"summary": "This method missed its check against measured shifts twice. At first, against the stack with no layer, only three of La, Al, Y, Mg and Sc had the right sign, where four were asked. The blank was brought in after that, and Ti, Ta, Sr and three lanthanides were tried, the last with Y standing in for them in the melt. Differences between layers were then 0.32 V off (root mean square), where 0.25 was allowed and predicting no change gives 0.44. Against the blank, ten of the 11 shifts were too negative, and two of the three measured as positive weren't reproduced. The most negative shift was about twice the largest reported for it, and for the four new elements with negative measured shifts, differences were no better than predicting none. So the check supports a large change's direction, and not its size. Most measured doses are unknown, and two values are inferred from abstracts. The other elements, and the gap, thickness and energy, are unchecked.", "properties": {"threshold shift": {"bar": "missed, with differences between layers 0.32 V off, where 0.25 was allowed and predicting no change gives 0.44, and two of three measured positive shifts not reproduced", "least_change_taken_as_resolved": "0.75 V"}}}, "limits": "There is no silicon channel, gate metal or fixed charge, and the layer was put at the interface by hand. The potentials have no explicit long-range electrostatics. PET-MAD's energies favour large dipoles more than r²SCAN's do, so it probably exaggerates differences between layers. The slab's free faces can set its gap. The melt's height is fixed by an assumed volume for each oxide, which the added thickness mostly repeats.", "caution": "Some of these results are doubtful; see the notes after them.", "zero_of_the_shifts": "The blank only adds HfO₂ to HfO₂, which should shift nothing, yet its vacuum step lies 0.26 ± 0.05 V from that of the stack with no layer, for an unknown cause. So the zero of these shifts is unsure by about that much, and those from the blank were mostly more negative than the measured ones. This layer's mean shift is negative from the blank and positive from the stack with no layer, so the calculation doesn't show which way it moves a threshold.", "cells": 128, "threshold_shift_V": {"mean": -0.127, "standard_error": 0.06}, "added_thickness_angstrom": {"mean": 2.48, "standard_error": 0.022}, "slab_gap_r2SCAN_plus_HSE06_opening_eV": {"mean": 4.315, "standard_error": 0.044}, "energy_per_cation_from_crystalline_oxide_eV": {"mean": 0.064, "standard_error": 0.03}, "single_cells_shifts_V": [0.84, -0.38, -0.49, -0.2, 0.66, 0.22, 0.53, -0.73, -0.14, -0.7, -0.93, -0.85, 0.28, -0.64, 0.95, -1.24, -0.79, 0.36, 0.24, 0.9, -1.06, -1.22, 0.21, 0.08, -1.1, 1.0, -1.02, -0.17, 0.22, -0.32, -0.01, -0.45, -0.18, -0.07, 1.21, 0.25, 0.16, 1.15, 1.37, -0.53, -0.41, 0.72, -0.27, -0.25, 0.68, 0.23, -0.13, -0.9, -0.06, 0.29, -0.03, 0.67, 0.2, 0.85, 0.44, 0.05, -1.39, -0.13, 0.06, -0.1, -0.73, 0.18, 0.61, 0.89, -0.34, -0.97, 0.27, 0.6, -0.36, -0.08, 0.06, 1.68, 0.08, -1.01, -0.61, -1.18, -0.91, -0.34, -0.76, -0.13, -0.76, -0.68, -1.45, -0.75, -0.74, -0.7, -0.67, -1.07, -1.5, -0.7, 0.19, -0.25, -0.7, 0.93, -0.29, 0.22, -1.06, 0.52, 0.71, -0.84, -0.16, -1.32, 0.02, 0.17, -0.54, -0.44, 0.45, -0.46, -0.51, -0.29, 0.69, -1.15, -0.93, -0.02, 0.7, -0.34, -0.05, 0.29, 0.75, -0.96, -0.1, 0.38, 0.28, 0.48, 0.26, -0.07, 1.33, 0.07], "report": "Means over 128 cells, each ± its standard error. Learned potentials melted, quenched and relaxed them, and r²SCAN relaxed their middles further.\nThreshold shift from the blank: −0.13 ± 0.06 V. Single cells scatter by 0.68 V, with quartiles of −0.70, −0.11 and +0.28 V.\nThat is a dipole of −0.05 ± 0.02 D for each added cation, counted positive where the hafnia's side is positive.\nFrom the stack with no layer, the shift would be +0.14 ± 0.06 V. The check against measurements didn't settle which zero is better. The two zeros give opposite signs here.\nFormal ionic charges on the same atoms, with no electronic screening, would give −0.39 ± 0.31 V from the blank.\nIn 4 of the cells, HSE06 at fixed atoms moves the shift by −0.00 ± 0.02 V. That isn't included.\nNo measured shift was compared for Tb.\nMeasured with Ti alone, in other stacks: about +0.25 V for 1 nm of its oxide (Maeng et al., Applied Physics Letters 96, 082905, 2010).\nTb: effective coordination number 5.4, with Tb–O bonds of 2.28 Å. Of its oxygens, 36% also bind Si and 54% Hf. Its depths have a standard deviation of 1.9 Å.\nTi: effective coordination number 4.3, with Ti–O bonds of 1.87 Å. Of its oxygens, 33% also bind Si and 54% Hf. Its depths have a standard deviation of 1.7 Å.\nAgainst the stack with no layer, Si–O–Si bridges change by −1.9 ± 0.2 a cell, and oxygens on just one Si by +4.0 ± 0.4. Against the blank, whose HfO₂ itself opens about two bridges, they change by +0.1 ± 0.2 and −0.1 ± 0.4.\nThickness added to the stack with no layer: +2.48 ± 0.02 Å. The melt was held 2.45 Å taller, by an assumed 33.8 Å³ for each added cation with its oxygen, so this thickness mostly repeats an input.\nGap of the whole slab: 4.32 ± 0.04 eV, against 5.09 in the blank. It is r²SCAN's mean of 3.06 eV, plus the 1.26 eV that HSE06 adds in 4 of the cells.\nIn r²SCAN the highest filled state lies 95% on O, with 29% in the two unmelted outer layers. In r²SCAN the lowest empty state lies 76% on Ti, 21% on O, with 1% in the two unmelted outer layers. A state's shares are as our DFT code divides it among the atoms, and another division would give other shares.\nEnergy to take in a cation from Tb₂O₃ (space group 206, relaxed in r²SCAN in VASP) and TiO₂ (space group 136, relaxed in r²SCAN in VASP): +0.06 ± 0.03 eV. It includes what the fast quench leaves in the glass.\nThe learned potential is poor for open 4f shells, so it melted Y in place of Tb, and only the DFT relaxation tells the two apart. There Tb is trivalent, with its 4f electrons held in the core, so their levels are left out of the gap.\nr²SCAN's root mean square force on the melted atoms was 0.17 eV/Å before it relaxed them. The largest force left in a cell has a median of 0.10 eV/Å, and is at most 1.76.", "notes_on_the_results": {"known_limit": "Where our DFT code holds a lanthanide's 4f shell in the core, it uses pslibrary's PAW files with an added f projector. That projector was set by agreement with VASP, so a repeat in VASP isn't wholly independent. "}, "run_times": ["melt and quench of 2 cells with the learned potential PET-MAD, 64 runs (167 atoms): 2,082 to 5,155 s each on 4 vCPUs (AMD EPYC, Intel Xeon).", "r²SCAN relaxation in our DFT code, 128 runs (167 atoms): 120 to 1,335 s each on 16 vCPUs (AMD EPYC, Intel Xeon).", "HSE06 single point in our DFT code, 4 runs (167 atoms): 457 to 1,070 s each on 16 vCPUs (AMD EPYC, Intel Xeon)."]}